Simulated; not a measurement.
{"material": "amorphous SiO₂/largely crystalline HfO₂ with an oxide layer of 75% Ti and 25% Dy", "family": "dipole layers between amorphous silica and largely crystalline hafnia", "design": {"dopant": "Dy", "codopant": "Ti", "share": 75}, "added_cations_1e14_per_cm2": {"Dy": 1.81, "Ti": 5.44}, "method": "Learned potentials made this structure. NEP89 quenched the two films, and PET-MAD relaxed them, and then, with every mass set to 25 u, melted the middle of the stack at 5000 K, held it at 3200 K for 4.5 ps, cooled it to 1400 K in 9 ps and then to 100 K, and relaxed it. r²SCAN in our DFT code at 500 eV (PAW, Γ point, dipole correction) then relaxed it for up to 12 steps, towards 0.12 eV/Å. Atoms tagged 0 stayed where the potentials put them, and those tagged 2 moved as one body. The undoped stacks' and crystalline oxides' values were calculated beforehand in our DFT code, with the same PAW files. A threshold shift is the vacuum step of a blank, which is the same stack with a layer of HfO₂, less this stack's. The learned potential is poor for open 4f shells, so it melted Y in place of Dy, and only the DFT relaxation tells the two apart. There Dy is trivalent, with its 4f electrons held in the core, so their levels are left out of the gap.", "check_against_measurements": "This method missed its check: for six elements, differences between mean shifts were 0.32 V off, where 0.25 was allowed and predicting no change gives 0.44. That supports a large change's direction, and not its size. The other quantities are unchecked. Measured with Dy alone, in other stacks: about −0.25 V from a 1 nm cap, of which an unknown share reached the interface (Van Elshocht et al., Journal of Vacuum Science and Technology B 27, 209, 2009). Measured with Ti alone, in other stacks: about +0.25 V for 1 nm of its oxide (Maeng et al., Applied Physics Letters 96, 082905, 2010).", "limits": "There is no silicon channel, gate metal or fixed charge, and the layer was put at the interface by hand. The potentials have no explicit long-range electrostatics. PET-MAD's energies favour large dipoles more than r²SCAN's do, so it probably exaggerates differences between layers. The slab's free faces can set its gap. The melt's height is fixed by an assumed volume for each oxide, which the added thickness mostly repeats.", "note": "This is one small glass. Its step scatters from glass to glass by 0.6 to 1.2 V, depending on the layer, so only the mean of many is a prediction. A state's shares are as our DFT code divides it among the atoms, and another division would give other shares.", "caution": "Some of these results are doubtful; see the notes after them.", "zero_of_the_shifts": "The blank only adds HfO₂ to HfO₂, which should shift nothing, yet its vacuum step lies 0.26 ± 0.05 V from that of the stack with no layer, for an unknown cause. So the zero of these shifts is unsure by about that much, and those from the blank were mostly more negative than the measured ones. This layer's mean shift is negative from the blank and positive from the stack with no layer, so the calculation doesn't show which way it moves a threshold.", "threshold_shift_of_all_cells_V": {"mean": -0.011, "standard_error": 0.064, "cells": 127, "mean_from_the_stack_with_no_layer": 0.257}, "r2SCAN": {"vacuum_step_hafnia_less_silica_eV": -1.64, "slab_gap_eV": 3.468, "highest_filled_state_shares": {"O": 0.96, "Si": 0.02, "Hf": 0.0, "Ti": 0.01, "Dy": 0.01}, "lowest_empty_state_shares": {"O": 0.2, "Si": 0.0, "Hf": 0.03, "Ti": 0.76, "Dy": 0.01}, "threshold_shift_V": 0.223, "largest_force_left_eV_per_angstrom": 0.312, "dopants": {"Dy": {"effective_coordination_number": 5.42, "oxygen_bond_angstrom": 2.276, "share_of_its_oxygens_on_Si": 0.27, "share_of_its_oxygens_on_Hf": 0.45}, "Ti": {"effective_coordination_number": 4.72, "oxygen_bond_angstrom": 1.896, "share_of_its_oxygens_on_Si": 0.31, "share_of_its_oxygens_on_Hf": 0.54}}, "Si_O_Si_bridges": 44, "oxygens_on_one_Si": 9, "O_O_bonds": 0}, "structure_from_the_learned_potentials": {"cell_angstrom": [10.5, 10.5, 29.0], "elements": "O O O O O O Si O O O O O Si Si O O Si O O Si O O Si Si O O O Si O Si Si O O O O O Si O O O Si O O Si Si Si O Si Si Si Si Si O O Si Si O O O O O Si O O Si O O O O O O O Hf O Hf Hf O Hf Hf Hf O Hf O O O O O O O Hf Hf O Hf Hf O O O O Hf O O O Hf O O O O Hf O O O O O Hf O O O Hf Hf Hf O Hf O O O Hf Hf O O O O O O O O O O Hf Hf O O O Hf O Ti Ti O Ti Dy O O O O O Ti O O Dy O O O Ti O Ti O O O", "tags": "11011101000011110100001111110101011001101010001011111001111110011000000121112121222212212121211121221121211211122111211112222122112212222121112211111111111111111111111", "positions_angstrom": [[0.433, 4.181, 15.195], [2.404, 10.193, 16.499], [5.738, 10.232, 6.271], [3.61, 6.28, 14.119], [10.29, 6.851, 11.46], [3.842, 0.646, 10.922], [6.43, 6.566, 7.499], [8.628, 3.751, 11.356], [1.25, 0.537, 7.384], [0.655, 1.933, 5.263], [3.642, 8.702, 6.709], [6.142, 5.999, 9.021], [4.659, 3.701, 10.615], [4.901, 6.482, 9.965], [10.049, 1.332, 9.062], [0.157, 0.238, 13.765], [0.728, 7.141, 7.9], [2.167, 1.839, 9.465], [9.621, 7.134, 5.353], [8.644, 1.46, 8.238], [10.139, 5.967, 7.657], [3.02, 0.403, 5.591], [10.219, 6.717, 13.065], [10.091, 9.677, 12.684], [4.504, 8.037, 15.896], [7.025, 1.553, 11.575], [6.056, 7.32, 13.81], [8.723, 4.058, 12.946], [0.461, 9.756, 5.158], [2.678, 7.559, 13.418], [0.999, 1.764, 8.42], [4.037, 5.169, 10.37], [2.16, 6.698, 7.247], [1.109, 7.566, 9.401], [3.983, 3.052, 11.913], [4.944, 6.432, 6.784], [1.363, 0.512, 5.767], [7.743, 2.444, 9.173], [0.534, 9.354, 11.402], [7.773, 0.113, 8.012], [3.704, 1.3, 9.436], [8.379, 9.39, 5.841], [5.477, 0.238, 16.594], [7.14, 9.61, 6.898], [4.124, 10.233, 6.648], [3.674, 7.267, 7.42], [3.956, 8.587, 13.152], [10.28, 2.947, 6.248], [5.001, 6.817, 14.941], [5.412, 8.23, 12.572], [0.969, 7.847, 10.948], [7.438, 2.872, 10.699], [7.196, 0.605, 14.109], [0.056, 8.493, 7.304], [9.87, 8.713, 5.852], [3.482, 1.537, 12.288], [1.871, 1.756, 12.531], [2.06, 6.161, 16.357], [9.901, 8.258, 13.595], [8.352, 2.508, 15.914], [8.688, 10.169, 12.118], [9.252, 5.818, 6.301], [8.962, 2.128, 6.786], [5.393, 7.3, 11.251], [7.242, 0.265, 12.521], [9.746, 4.379, 5.657], [3.961, 7.389, 9.015], [6.796, 8.162, 7.562], [7.65, 5.815, 6.706], [4.055, 0.388, 8.142], [0.745, 3.134, 7.564], [2.285, 7.512, 11.813], [5.252, 6.653, 22.312], [1.908, 8.4, 18.103], [6.969, 3.058, 19.669], [6.99, 4.136, 15.699], [5.251, 2.769, 23.785], [7.186, 8.088, 19.775], [3.501, 4.065, 23.415], [2.114, 0.13, 18.58], [1.752, 2.77, 23.787], [7.003, 9.316, 23.413], [0.002, 0.286, 22.027], [7.002, 2.815, 21.831], [9.92, 2.05, 18.052], [5.254, 8.021, 23.783], [5.251, 10.461, 23.837], [6.793, 4.276, 17.949], [3.5, 2.814, 21.83], [1.8, 5.683, 18.377], [3.502, 9.315, 23.413], [1.78, 9.468, 20.254], [6.999, 4.065, 23.415], [0.017, 3.071, 19.706], [6.679, 9.807, 18.891], [1.764, 4.196, 19.895], [3.502, 0.287, 22.023], [3.57, 1.672, 18.074], [8.75, 6.651, 22.313], [0.005, 8.066, 21.826], [0.608, 1.734, 15.772], [8.745, 4.191, 19.743], [0.002, 9.313, 23.414], [1.702, 1.668, 19.982], [3.503, 5.538, 22.026], [2.646, 3.308, 14.654], [5.264, 1.696, 20.097], [1.751, 6.651, 22.311], [1.212, 6.266, 13.628], [3.708, 6.902, 18.148], [5.256, 4.273, 19.957], [8.752, 8.02, 23.784], [8.751, 10.462, 23.842], [8.79, 5.642, 18.313], [5.789, 2.563, 15.733], [8.759, 4.921, 16.424], [0.003, 2.813, 21.833], [8.663, 0.376, 18.579], [0.153, 8.338, 19.636], [3.498, 3.073, 19.631], [8.478, 10.428, 16.555], [5.253, 1.402, 22.312], [3.503, 8.064, 21.828], [1.751, 5.211, 23.838], [5.251, 5.211, 23.84], [5.279, 5.615, 18.405], [1.752, 1.401, 22.315], [8.753, 2.77, 23.788], [0.1, 10.078, 18.22], [7.08, 6.836, 18.195], [8.748, 5.211, 23.841], [7.0, 5.537, 22.025], [1.75, 6.823, 20.155], [7.005, 8.066, 21.827], [1.751, 8.02, 23.782], [7.004, 0.289, 22.025], [1.753, 10.461, 23.84], [3.374, 8.116, 19.753], [0.001, 4.065, 23.417], [4.035, 9.822, 18.98], [5.282, 7.095, 20.126], [8.781, 6.849, 20.196], [8.754, 1.403, 22.316], [10.499, 5.538, 22.027], [7.071, 1.045, 15.845], [5.382, 0.548, 18.415], [8.707, 1.669, 20.221], [1.983, 5.014, 14.913], [3.814, 1.559, 15.629], [8.881, 9.32, 19.872], [6.229, 3.919, 10.813], [3.528, 4.432, 18.086], [4.121, 0.972, 13.626], [5.548, 5.644, 15.925], [0.875, 2.269, 13.954], [6.213, 9.567, 12.224], [9.853, 2.936, 13.314], [0.151, 10.067, 15.837], [0.205, 4.354, 17.976], [4.555, 2.675, 9.348], [7.35, 3.939, 13.762], [2.783, 8.19, 16.426], [7.006, 1.666, 18.161], [9.954, 3.213, 16.507], [1.976, 8.361, 14.734], [9.178, 5.567, 13.37], [10.396, 6.875, 18.203]]}, "structure_after_r2SCAN": {"cell_angstrom": [10.5, 10.5, 29.0], "elements": "O O O O O O Si O O O O O Si Si O O Si O O Si O O Si Si O O O Si O Si Si O O O O O Si O O O Si O O Si Si Si O Si Si Si Si Si O O Si Si O O O O O Si O O Si O O O O O O O Hf O Hf Hf O Hf Hf Hf O Hf O O O O O O O Hf Hf O Hf Hf O O O O Hf O O O Hf O O O O Hf O O O O O Hf O O O Hf Hf Hf O Hf O O O Hf Hf O O O O O O O O O O Hf Hf O O O Hf O Ti Ti O Ti Dy O O O O O Ti O O Dy O O O Ti O Ti O O O", "tags": "11011101000011110100001111110101011001101010001011111001111110011000000121112121222212212121211121221121211211122111211112222122112212222121112211111111111111111111111", "positions_angstrom": [[0.983, 3.487, 14.98], [2.944, 9.756, 16.546], [5.738, 10.232, 6.271], [3.948, 5.95, 14.106], [10.588, 6.427, 11.501], [3.936, 0.616, 10.912], [6.43, 6.566, 7.499], [8.74, 3.643, 11.329], [1.25, 0.537, 7.384], [0.655, 1.933, 5.263], [3.642, 8.702, 6.709], [6.142, 5.999, 9.021], [4.72, 3.653, 10.669], [4.909, 6.473, 9.962], [10.049, 1.335, 9.059], [0.237, -0.2, 13.803], [0.728, 7.141, 7.9], [2.164, 1.795, 9.482], [9.621, 7.134, 5.353], [8.644, 1.46, 8.238], [10.139, 5.967, 7.657], [3.02, 0.403, 5.591], [10.555, 6.291, 13.108], [10.16, 9.227, 12.731], [4.92, 7.564, 15.939], [7.303, 1.367, 11.621], [6.31, 7.127, 13.702], [8.929, 3.72, 12.928], [0.461, 9.756, 5.158], [2.89, 7.193, 13.454], [0.999, 1.764, 8.42], [4.125, 5.132, 10.426], [2.16, 6.698, 7.247], [1.139, 7.458, 9.413], [4.023, 3.004, 11.97], [4.944, 6.432, 6.784], [1.363, 0.512, 5.767], [7.724, 2.404, 9.183], [0.643, 9.007, 11.477], [7.773, 0.113, 8.012], [3.713, 1.291, 9.443], [8.379, 9.39, 5.841], [6.016, -0.211, 16.629], [7.14, 9.61, 6.898], [4.124, 10.233, 6.648], [3.674, 7.267, 7.42], [4.097, 8.332, 13.266], [10.28, 2.947, 6.248], [5.414, 6.434, 14.866], [5.542, 8.1, 12.598], [1.154, 7.542, 10.986], [7.529, 2.738, 10.746], [7.537, 0.326, 14.15], [0.056, 8.493, 7.304], [9.87, 8.713, 5.852], [3.709, 1.438, 12.337], [2.114, 1.554, 12.718], [2.538, 5.692, 16.423], [10.107, 7.81, 13.625], [8.928, 2.089, 15.886], [8.772, 9.734, 12.143], [9.252, 5.818, 6.301], [8.962, 2.128, 6.786], [5.466, 7.287, 11.214], [7.429, 0.047, 12.552], [9.746, 4.379, 5.657], [3.961, 7.389, 9.015], [6.796, 8.162, 7.562], [7.65, 5.815, 6.706], [4.055, 0.388, 8.142], [0.745, 3.134, 7.564], [2.506, 7.265, 11.827], [5.852, 6.11, 22.369], [2.52, 7.892, 18.141], [7.57, 2.522, 19.722], [7.496, 3.739, 15.775], [5.851, 2.226, 23.842], [7.782, 7.588, 19.834], [4.101, 3.522, 23.472], [2.684, -0.386, 18.632], [2.352, 2.226, 23.845], [7.603, 8.773, 23.47], [0.602, -0.257, 22.084], [7.601, 2.272, 21.888], [10.504, 1.53, 18.062], [5.854, 7.478, 23.84], [5.851, 9.918, 23.894], [7.361, 3.795, 18.032], [4.1, 2.271, 21.887], [2.43, 5.154, 18.435], [4.102, 8.772, 23.47], [2.358, 8.939, 20.297], [7.599, 3.522, 23.472], [0.606, 2.526, 19.729], [7.267, 9.289, 18.923], [2.34, 3.658, 19.947], [4.102, -0.256, 22.08], [4.135, 1.151, 18.152], [9.35, 6.108, 22.37], [0.605, 7.522, 21.884], [1.106, 1.201, 15.736], [9.351, 3.66, 19.776], [0.602, 8.77, 23.471], [2.284, 1.126, 20.052], [4.103, 4.994, 22.083], [3.624, 3.267, 15.28], [5.866, 1.155, 20.147], [2.351, 6.108, 22.368], [1.565, 5.938, 13.67], [4.273, 6.303, 18.311], [5.868, 3.734, 20.107], [9.352, 7.477, 23.841], [9.351, 9.919, 23.899], [9.377, 5.139, 18.384], [6.342, 2.147, 15.908], [9.35, 4.449, 16.48], [0.602, 2.27, 21.89], [9.245, -0.144, 18.603], [0.734, 7.808, 19.697], [4.085, 2.528, 19.708], [9.016, 9.974, 16.578], [5.853, 0.859, 22.37], [4.103, 7.521, 21.885], [2.351, 4.668, 23.895], [5.851, 4.668, 23.897], [5.861, 5.09, 18.609], [2.351, 0.858, 22.372], [9.353, 2.227, 23.845], [0.67, 9.531, 18.234], [7.666, 6.321, 18.276], [9.348, 4.668, 23.898], [7.6, 4.994, 22.082], [2.338, 6.302, 20.212], [7.605, 7.523, 21.884], [2.351, 7.476, 23.839], [7.604, -0.254, 22.082], [2.352, 9.917, 23.898], [3.963, 7.6, 19.818], [0.6, 3.522, 23.474], [4.612, 9.294, 19.013], [5.892, 6.581, 20.217], [9.371, 6.328, 20.257], [9.354, 0.859, 22.373], [11.099, 4.994, 22.084], [7.611, 0.647, 15.916], [5.95, 0.024, 18.447], [9.307, 1.136, 20.26], [2.56, 4.571, 14.98], [4.344, 1.212, 15.708], [9.469, 8.801, 19.913], [6.291, 3.741, 10.934], [4.164, 3.886, 18.209], [4.462, 0.882, 13.611], [6.13, 5.277, 15.729], [0.812, 1.681, 13.91], [6.252, 9.495, 12.289], [9.906, 2.45, 13.159], [0.648, 9.585, 15.87], [0.832, 3.816, 17.976], [4.545, 2.677, 9.375], [7.608, 3.602, 13.811], [3.213, 7.823, 16.413], [7.592, 1.166, 18.195], [10.546, 2.774, 16.517], [2.204, 7.98, 14.834], [9.564, 5.116, 13.467], [10.998, 6.337, 18.286]]}, "notes_on_the_results": {"known_limit": "Where our DFT code holds a lanthanide's 4f shell in the core, it uses pslibrary's PAW files with an added f projector. That projector was set by agreement with VASP, so a repeat in VASP isn't wholly independent. "}, "run_times": ["melt and quench of 2 cells with the learned potential PET-MAD, 64 runs (167 atoms): 2,048 to 5,146 s each on 4 vCPUs (AMD EPYC, Intel Xeon).", "r²SCAN relaxation in our DFT code, 127 runs (167 atoms): 100 to 1,174 s each on 16 vCPUs (AMD EPYC, Intel Xeon).", "HSE06 single point in our DFT code, 4 runs (167 atoms): 507 to 1,115 s each on 16 vCPUs (AMD EPYC, Intel Xeon)."]}